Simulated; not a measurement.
{"formula": "Mg5Pd6P", "space_group": "Cmmm", "property": "relaxed structure and formation energy", "method": {"name": "r²SCAN", "program": "dft", "known_error": "On alloys and other crystals with few anions or none in our tests, it missed measured formation enthalpies by 0.05 eV per atom and volumes by 1.5% on average. Its competing phases and elements may have used any of our builds. Put on one zero, their energies agreed within 0.13 meV per atom in nine of ten, but about one magnetic run in fifty ended in another state."}, "notes": ["A learned potential took the relaxation's first steps, and DFT finished it. No distortion of lower symmetry was looked for, except any that an order of spins or orbitals brings, so the crystal may be unstable against one.", "The hull is built from a list of measured and predicted phases of these elements, in the same method. Most of those were relaxed by a learned potential and then loosely by DFT, which in a few left the potential's cell as it was.", "In our tests the cohesive energies of 22 transition metals missed by 0.4 eV per atom on average, and a compound carries its elements' errors in proportion.", "The states at the Fermi level are averaged over about 0.1 eV.", "A label such as Mg1 counts that element's sites, in the structure's order.", "The formation energy is relative to hcp Mg, fcc Pd (ferromagnetic in r²SCAN, unlike the real metal; the moments lower that metal by about 10 meV per Pd atom) and black P (measured enthalpies usually start from red P or else from white P, which lies higher).", "Our list of phases has no other structure of this formula, so none was compared."], "values": {"formation_energy_eV_per_atom": -0.644, "energy_above_hull_meV_per_atom": 64, "cohesive_energy_eV_per_atom": 3.69, "band_gap_eV": 0.0, "states_at_fermi_level_per_eV_per_atom": 0.37, "unenhanced_sommerfeld_coefficient_mJ_per_K2_per_mol_of_atoms": 0.87, "density_g_per_cm3": 7.13, "volume_Å3_per_atom": 15.35, "magnetic_order": "none", "dimensions_of_bonding": 3, "is_polar": false, "nearest_neighbours_Å": {"Pd–P": 2.56, "Mg–Pd": 2.64}, "neighbours": {"Mg1": "8 Pd (4 at 2.64 and 4 at 2.76 Å), 2 P at 3.10 Å and 4 Mg at 3.19 Å", "Mg2": "8 Pd (4 at 2.76, 2 at 2.80 and 2 at 2.81 Å) and 6 Mg (2 at 3.07, 2 at 3.10 and 2 at 3.19 Å)", "Mg3": "8 Pd (4 at 2.68, 2 at 2.72 and 2 at 2.73 Å) and 4 Mg (2 at 3.06 and 2 at 3.10 Å)", "Pd1": "2 P at 2.67 Å, 6 Mg (2 at 2.72, 2 at 2.76 and 2 at 2.80 Å) and 6 Pd (1 at 2.93, 4 at 3.06 and 1 at 3.26 Å)", "Pd2": "1 P at 2.56 Å, 7 Mg at 2.64 to 2.81 Å and 3 Pd (1 at 2.96 and 2 at 3.06 Å)", "P": "8 Pd (4 at 2.56 and 4 at 2.67 Å) and 2 Mg at 3.10 Å"}, "lowest_mixture_of_other_formulas": [{"formula": "MgPd", "space_group": "Pm-3m", "share_of_atoms": 0.653, "formation_energy_eV_per_atom": -0.717, "structure_is_from": "the Materials Project"}, {"formula": "Mg2Pd5P2", "space_group": "P4/mmm", "share_of_atoms": 0.312, "formation_energy_eV_per_atom": -0.674, "structure_is_by_analogy": true}, {"formula": "Mg3P2", "space_group": "Ia-3", "share_of_atoms": 0.035, "formation_energy_eV_per_atom": -0.824, "structure_is_from": "the Materials Project"}], "energy_above_that_mixture_meV_per_atom": 64}, "structure": {"cell": {"a": 4.461, "b": 13.338, "c": 6.191}, "sites": [["Mg", "2a", 0, 0, 0], ["Mg", "4i", 0, 0.3293, 0], ["Mg", "4j", 0, 0.3285, 0.5], ["Pd", "4l", 0, 0.5, 0.2633], ["Pd", "8n", 0, 0.1566, 0.2612], ["P", "2d", 0, 0, 0.5]], "relaxed_in": "r²SCAN", "before_relaxation": {"source": "a calculated one from the Alexandria database", "space_group": "Cmmm", "cell": {"a": 4.394, "b": 13.163, "c": 6.522}, "sites": [["Mg", "2a", 0, 0, 0], ["Mg", "4i", 0, 0.3303, 0], ["Mg", "4j", 0, 0.3304, 0.5], ["Pd", "4l", 0, 0.5, 0.2644], ["Pd", "8n", 0, 0.1589, 0.2612], ["P", "2d", 0, 0, 0.5]]}}, "notes_on_the_results": {"notes": ["No lower state came from starting with parallel spins."]}, "run_times": {"relaxation_and_ground_state": ["The learned potential PET-MAD, first guess at the structure, which DFT may not use (12 atoms): 14 s on 4 vCPUs (AMD EPYC).", "r²SCAN single point, 5 runs (12 atoms): from 11 s (200 k-points, light settings) to 29 s (480 k-points) on 4 vCPUs, summing to 91 s.", "r²SCAN relaxation, 2 runs (12 atoms): 10 s (192 k-points, 7 steps) and 43 s (480 k-points, 5 steps) on 16 vCPUs.", "r²SCAN single point with band energies (12 atoms, 270 k-points, bands at 214 k-points): 12 s on 16 vCPUs (AMD EPYC).", "Together these used 24 vCPU-minutes."]}}